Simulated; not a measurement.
{"formula": "Pb3Ti2O7", "space_group": "I4/mmm", "property": "spin–orbit splittings at the band edges", "method": {"name": "r²SCAN with spin–orbit coupling", "program": "dft", "known_error": "In our tests on 11 semiconductors with no atom heavier than tellurium, r²SCAN's split-off energies were typically 5% under the measured ones (in Carrier and Wei, arXiv:cond-mat/0403409), while its gaps are usually too narrow, and its spin splittings have had only one test against measurement (Sakano et al., arXiv:1205.3005)."}, "notes": ["The bands, and so the gap, were made self-consistent with spin–orbit coupling, with no atom moved.", "The crystal has an inversion, which with time reversal keeps every level twofold, so no band's spins are split.", "Coordinates of k are in the reciprocal axes of the conventional cell.", "The remaining notes are on the crystal's structure and ground state.", "The gap in r²SCAN is typically 20 to 30% too narrow, by our tests."], "values": {"r²SCAN_gap_without_the_coupling_eV": 1.82, "r²SCAN_gap_with_the_coupling_eV": 1.8, "valence_top_at": "zone-boundary point k = (0.5, 0, 0.5)", "conduction_bottom_at": "near k = (0, 0, 0.57)", "valence_spin_splitting_meV": 0, "valence_spin_splitting_coefficient_α_eV_Å": 0, "conduction_spin_splitting_meV": 0, "conduction_spin_splitting_coefficient_α_eV_Å": 0}, "structure": {"cell": {"a": 3.923, "c": 20.747}, "sites": [["Pb", "2a", 0, 0, 0], ["Pb", "4e", 0, 0, 0.1857], ["Ti", "4e", 0, 0, 0.4034], ["O", "2b", 0, 0, 0.5], ["O", "4e", 0, 0, 0.3096], ["O", "8g", 0, 0.5, 0.0958]], "relaxed_in": "r²SCAN", "starting_structure": "a calculated one from the Alexandria database"}, "ground_state": {"method": "r²SCAN", "program": "dft", "energy_above_hull_meV_per_atom": 67, "magnetic_order": "none"}, "notes_on_the_results": {"notes": ["Without the coupling, neither edge is a threefold level that lies clear of the other bands, so no split-off energy is given."]}, "run_times": {"this_property": ["r²SCAN+SOC single point with band energies (12 atoms, 64 k-points, with a search for the band edges over many further k-points): 11 s on 16 vCPUs (AMD EPYC)."]}}